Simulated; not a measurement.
{"material": "amorphous Sn₇₂Zn₂₈ oxide", "family": "amorphous oxide semiconductors", "design": {"base": "Sn", "second": "Zn", "second_percent": 28, "third": null, "third_percent": 0, "fourth": null, "fourth_percent": 0}, "nominal_atomic_percent": {"O": 63.24, "Sn": 26.47, "Zn": 10.29}, "method": "The learned potential PET-MAD-S 1.6 cooled 6 melts of about 98 atoms (starting temperature 3300 to 4000 K) at 73 to 89 K/ps, with its pressure corrected to DFT's, to 45% of their starting temperature, and then to 300 K in a few ps. r²SCAN+rVV10 then relaxed each glass's atoms and volume at 0 K. Springs kept the hot anions from pairing. So fast a quench leaves more disorder than a real glass has, and the composition may really crystallise or unmix. VASP then calculated the cells in r²SCAN+rVV10 at one k-point, without spin. A cell counts as relaxed if no force is over 0.15 eV/Å. A learned potential proposes how the ions follow a strain or a field, and directions in which it slides are pinned. That can leave one cell's modulus a fifth too high. The moduli are Voigt's averages, an upper bound. Neighbours are counted within 1.32 times the cation's usual distance to its three nearest anions, and their means are over the cations. The mean bond length averages each kind of bond's median. The formation energy is from the elements' crystals and molecules, whose runs had their own cutoff and k-meshes, with no correction. The electrons' responses are plain r²SCAN's. ε∞ is from our DFT code, by perturbation theory on a 3×3×3 mesh, with the cells as VASP had relaxed them. The ions' part of κ is VASP's, with Born charges from a finite field at one k-point. The spectrum is VASP's, of independent electrons on a 3×3×3 mesh, with the empty bands raised by HSE06's shift. Tauc's line is fitted where α is 30,000 to 200,000 per cm, and no gap is given where it ends well below the cells' lowest transitions. The index is at 633 nm, from our DFT code's ε∞, with that spectrum's dispersion.", "check_against_measurements": {"summary": "Against measurements on dense films and bulk glasses of oxides and oxynitrides, this method's mean error, and its root-mean-square error in a change, were: density 1% low and 5% (45 cases); Young's modulus 18% low and 21% (29 cases); index 1% high and 3% (34 cases); dielectric constant κ 3% low and 37% (76 cases); Tauc gap 13% low and 23% (31 cases, and 1 with no value). Over amorphous materials of all sorts, they were 1% high and 2% for 50 bond lengths, and 1% high and 13% for 53 coordination numbers. No formation energy or thermal conductivity was compared. Those cases had ε∞ from VASP's finite field at one k-point, so the index and κ with our DFT code's ε∞ haven't been compared with measurements.", "properties": {"density": {"bar": "met", "least_change_taken_as_resolved": "12%"}, "Young's modulus": {"bar": "missed, with an error in a change of 21% (23% among films), against a bar of 11% and 64% for predicting no change", "least_change_taken_as_resolved": "26%"}, "refractive index": {"bar": "missed, with an error in a change of 4.1% among films, against a bar of 3.5% and 19% for predicting no change", "least_change_taken_as_resolved": "7%"}, "dielectric constant κ": {"bar": "missed, with an error in a change of 37% (45% among films), against a bar of 15% and 90% for predicting no change", "least_change_taken_as_resolved": "57%"}, "mean bond length": {"bar": "missed, with an error in a change of 2.7% among films, against a bar of 2% and 22% for predicting no change", "least_change_taken_as_resolved": "4%"}, "mean coordination number": {"bar": "missed, with an error in a change of 13% (15% among films), against a bar of 10% and 69% for predicting no change", "least_change_taken_as_resolved": "17%"}}}, "density_g_per_cm3": {"mean": 6.425, "standard_error": 0.021, "cells": 6}, "youngs_modulus_gpa": {"mean": 115.382, "standard_error": 5.286, "cells": 6}, "refractive_index": {"mean": 2.144, "standard_error": 0.01, "cells": 4}, "static_dielectric_constant": {"mean": 15.696, "standard_error": 0.48, "cells": 4}, "mean_coordination": {"mean": 5.53, "standard_error": 0.037, "cells": 6}, "mean_bond_length_angstrom": {"mean": 2.054, "standard_error": 0.003, "cells": 6}, "formation_energy_ev_per_atom": {"mean": -1.711, "standard_error": 0.005, "cells": 6}, "reuss_lower_bound_on_youngs_modulus_gpa": 97.813, "neighbours": {"O": {"Sn": {"number": 2.456, "median_distance_angstrom": 2.066}, "Zn": {"number": 0.761, "median_distance_angstrom": 2.017}}, "Sn": {"O": {"number": 5.872, "median_distance_angstrom": 2.066}}, "Zn": {"O": {"number": 4.656, "median_distance_angstrom": 2.017}}}, "notes_on_the_results": {"remarks": ["HSE06's highest filled and lowest empty levels at Γ, which may be a defect's, lie 2.31, 2.00, 2.42, 2.09 eV apart in the cells. It puts the six levels on each side of the gap 1.17 eV further apart, on average, than r²SCAN does.", "No Tauc gap is given, since the fitted line ends below the cells' lowest transitions.", "The cells' own indices are 2.156, 2.153, 2.113, 2.153, and those cells' mean density is 6.425 g/cm³."]}, "run_times": ["r²SCAN response to a field in our DFT code, 4 runs (98 atoms): 26 to 29 s each on one H100."]}